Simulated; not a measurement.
{"formula": "AgGeIrO6", "space_group": "C2/c", "property": "Mössbauer parameters", "of": {"nucleus": "193Ir"}, "method": {"name": "r²SCAN", "program": "dft", "known_error": "These runs use the DFT code's usual PAW data, as the ground state did."}, "notes": ["The hyperfine field rests on the calculated magnetic order, leaves out its orbital and dipolar parts, which can be as large, and isn't given as a value. It has hardly been tested at this nucleus, and may be several times off.", "Spin–orbit coupling is left out, which can move the gradients at and beside Ir. In our tests it moved some heavy elements' by next to nothing, and Bi's in Bi₂Se₃ by over half.", "The gradients are those of the magnetic state, whose order, uneven filling of the orbitals or slight distortion can give a site a gradient or an asymmetry that the structure's symmetry forbids.", "The gradient at Ir depends on how its open d shell is filled, which spin–orbit coupling, left out here, can change. In our tests on four salts of Fe with nearly degenerate d orbitals, the splittings were mostly 1.6 to 3 times too large.", "The remaining notes are on the crystal's structure and ground state.", "Without a U, r²SCAN can turn an insulating oxide or halide with moments into a metal.", "The magnetic orders were compared without spin–orbit coupling, which is strong on Ir, and can change which is lowest.", "r²SCAN can give a metal moments that are too large, or that the real one lacks, and can choose the wrong order."], "structure": {"cell": {"a": 5.021, "b": 8.823, "c": 9.35, "beta": 92.13}, "sites": [["Ag", "4a", 0, 0, 0], ["Ge", "4e", 0, 0.3173, 0.25], ["Ir", "4e", 0, 0.6509, 0.25], ["O", "8f", 0.1387, 0.4832, 0.3615], ["O", "8f", 0.1899, 0.1709, 0.3639], ["O", "8f", 0.1967, 0.2014, 0.8591]], "relaxed_in": "r²SCAN", "starting_structure": "a calculated one from the Alexandria database"}, "values": {"sites": {"Ir": {"isomer_shift_mm_per_s": 0.81, "quadrupole_splitting_mm_per_s": 0.84, "Vzz_1e21_V_per_m2": 5.29, "asymmetry": 0.45, "Vzz_axis": "at 72° to its shortest bond (to O)", "contact_hyperfine_field_T": null}}}, "ground_state": {"method": "r²SCAN", "program": "dft", "energy_above_hull_meV_per_atom": 90, "magnetic_order": "antiferromagnetic"}, "notes_on_the_results": {"notes": ["The parameters are for atoms at rest. Velocities are for the γ ray of 73 keV. The splitting has the sign of eQVzz, for the ground level's tabulated quadrupole moment Q of +751 mb (Stone, IAEA, INDC(NDS)-0833, 2021).", "At Ir the calculation gives a contact hyperfine field of size 58.0 T.", "By Löwdin's projections in the DFT code, Ir's d orbitals hold 6.58 electrons, and dxy + dx²−y² − (dxz + dyz)/2 − dz² is −0.03, with z along the axis of Vzz. These counts move charge from anions to cations, so they compare only between sites with like neighbours, and to about 0.03 electron. A positive imbalance makes Vzz more positive, but uneven p orbitals, which aren't counted, often outweigh it.", "The isomer shift is against Ir metal, from the density at the nucleus by a straight line that is fitted to the measured shifts of 7 sites. So few sites make the known error itself unsure, and five of them are complex ions, which we calculated in salts of our own choice.", "The remaining notes are on the crystal's structure and ground state.", "The crystal's relaxation began in space group P-31c with 18 atoms in the primitive cell, and didn't keep that symmetry.", "Spin–orbit coupling takes the ground state's density of states at the Fermi level from 0.11 to 0.15 per eV per atom."]}, "run_times": {"this_property": ["r²SCAN single point with electric field gradients (36 atoms, 250 k-points, spin-polarised): 1.9 min on 16 vCPUs (Intel Xeon).", "r²SCAN single point with electric field gradients on a coarser k-mesh as a check (36 atoms, 128 k-points, spin-polarised): 81 s on 16 vCPUs (Intel Xeon).", "r²SCAN single point (36 atoms, 300 k-points, spin-polarised): 2.3 min on 16 vCPUs (AMD EPYC).", "Together these used 89 vCPU-minutes."]}}